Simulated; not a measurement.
{"formula": "Ac3NpO7", "space_group": "Cmcm", "property": "Bader charges", "method": {"name": "r²SCAN+U (U = 1 eV on Np), with Bader's analysis of the density", "program": "our DFT code", "known_error": "In our tests on over 100 crystals, our DFT code's and VASP's mean charges of an element differed by 0.01 e in the median, and by about 0.3 e at most, in perchlorates, where our DFT code's match a calculation with all the electrons."}, "notes": ["Sites are numbered by element in the order of the structure's list, and are given only where an element's atoms differ by 0.05 e or more.", "A Bader charge is not an oxidation state: in a salt it's usually smaller, and in an alloy it also counts how the atoms share the space.", "Our own script averages the atoms' charges, and gives any maximum of the density on a bond between two like atoms of a non-metal or metalloid to those atoms.", "The values leave out spin–orbit coupling.", "The remaining notes are on the crystal's structure and ground state.", "The ground state's moments on neptunium are the spins alone, without the orbital moments that spin–orbit coupling brings. The real moments on neptunium, and their order, may be quite different, or they may vanish.", "With spin–orbit coupling a gap in r²SCAN+U is usually too narrow, so it needn't be nearer the real one than the gap without.", "r²SCAN+U can choose the wrong magnetic order, or give one to a crystal that really has none."], "caution": "The crystal's structure or ground state is in some doubt; see the notes after the results.", "structure": {"cell": {"a": 8.075, "b": 11.538, "c": 8.289}, "sites": [["Ac", "4a", 0, 0, 0], ["Ac", "8g", 0.2344, 0.2651, 0.25], ["Np", "4b", 0, 0.5, 0], ["O", "4c", 0, 0.1325, 0.25], ["O", "4c", 0, 0.4254, 0.25], ["O", "4c", 0, 0.8712, 0.25], ["O", "16h", 0.1965, 0.3796, 0.5268]], "relaxed_in": "r²SCAN+U (U = 1 eV on Np)", "starting_structure": "a calculated one from the Alexandria database"}, "values": {"mean_charges_e": {"Ac": 2.27, "Np": 2.67, "O": -1.35}, "charges_of_unlike_sites_e": {"O1": -1.46, "O2": -1.31, "O3": -1.48, "O4": -1.31}, "mean_basin_volumes_Å3": {"Ac": 22.1, "Np": 15.8, "O": 15.9}}, "ground_state": {"method": "r²SCAN+U", "program": "our DFT code", "energy_above_hull_meV_per_atom": 0, "magnetic_order": "ferromagnetic", "kind_of_order_is_decided_in_this_method": false}, "notes_on_the_results": {"notes": ["The remaining notes are on the crystal's structure and ground state.", "The magnetic order is undecided, since the lowest states are too close to rank with confidence.", "The gap depends on the order: in r²SCAN+U and on the same k-points, another state, with opposed spins and no net moment, has a gap that is 0.14 eV wider."]}, "run_times": {"this_property": ["Our DFT code, r²SCAN+U single point with Bader charges (22 atoms, 128 k-points, spin-polarised): 94 s on 16 vCPUs (Intel Xeon)."]}}